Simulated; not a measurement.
{"formula": "Sc3Pd2Al7", "space_group": "R-3m", "property": "relaxed structure and formation energy", "method": {"name": "r²SCAN", "program": "dft", "known_error": "On alloys and other crystals with few anions or none in our tests, it missed measured formation enthalpies by 0.05 eV per atom and volumes by 1.5% on average. Its competing phases and elements may have used any of our builds. Put on one zero, their energies agreed within 0.13 meV per atom in nine of ten, but about one magnetic run in fifty ended in another state."}, "notes": ["A learned potential took the relaxation's first steps, and DFT finished it. No distortion of lower symmetry was looked for, except any that an order of spins or orbitals brings, so the crystal may be unstable against one.", "The hull is built from a list of measured and predicted phases of these elements, in the same method. Most of those were relaxed by a learned potential and then loosely by DFT, which in a few left the potential's cell as it was.", "In our tests the cohesive energies of 22 transition metals missed by 0.4 eV per atom on average, and a compound carries its elements' errors in proportion.", "The states at the Fermi level are averaged over about 0.1 eV.", "A label such as Sc1 counts that element's sites, in the structure's order.", "The formation energy is relative to hcp Sc (ferromagnetic in r²SCAN, unlike the real metal; the moments lower that metal by about 40 meV per Sc atom), fcc Pd (ferromagnetic in r²SCAN, unlike the real metal; the moments lower that metal by about 10 meV per Pd atom) and fcc Al.", "Our list of phases has no other structure of this formula, so none was compared."], "values": {"formation_energy_eV_per_atom": -0.675, "energy_above_hull_meV_per_atom": 25, "cohesive_energy_eV_per_atom": 4.46, "band_gap_eV": 0.0, "states_at_fermi_level_per_eV_per_atom": 0.47, "unenhanced_sommerfeld_coefficient_mJ_per_K2_per_mol_of_atoms": 1.1, "density_g_per_cm3": 4.3, "volume_Å3_per_atom": 17.28, "magnetic_order": "none", "dimensions_of_bonding": 3, "is_polar": false, "nearest_neighbours_Å": {"Pd–Al": 2.55, "Al–Al": 2.62, "Sc–Pd": 3.07, "Sc–Al": 3.11}, "neighbours": {"Sc1": "6 Pd at 3.07 Å, 12 Al at 3.36 Å and 2 Sc at 3.67 Å", "Sc2": "12 Al (3 at 3.11 and 9 at 3.12 Å) and 4 Sc (3 at 3.27 and 1 at 3.67 Å)", "Pd": "6 Al (3 at 2.55 and 3 at 2.58 Å), 3 Sc at 3.07 Å and 3 Pd at 3.08 Å", "Al1": "6 Al at 2.67 Å and 6 Sc at 3.12 Å [icosahedron]", "Al2": "2 Pd at 2.55 and 2.58 Å, 5 Al (2 at 2.62, 1 at 2.67 and 2 at 2.71 Å) and 5 Sc (1 at 3.11, 2 at 3.12 and 2 at 3.36 Å) [icosahedron]"}, "lowest_mixture_of_other_formulas": [{"formula": "ScPdAl2", "space_group": "Cmcm", "share_of_atoms": 0.667, "formation_energy_eV_per_atom": -0.809, "structure_is_by_analogy": true}, {"formula": "ScAl3", "space_group": "Pm-3m", "share_of_atoms": 0.333, "formation_energy_eV_per_atom": -0.481, "structure_is_from": "the Materials Project"}], "energy_above_that_mixture_meV_per_atom": 25}, "structure": {"cell": {"a": 5.325, "c": 25.335}, "sites": [["Sc", "3a", 0, 0, 0], ["Sc", "6c", 0, 0, 0.1449], ["Pd", "6c", 0, 0, 0.3349], ["Al", "3b", 0, 0, 0.5], ["Al", "18h", 0.1638, 0.8362, 0.2522]], "relaxed_in": "r²SCAN", "before_relaxation": {"source": "a calculated one from the Alexandria database", "space_group": "R-3m", "cell": {"a": 5.353, "c": 25.431}, "sites": [["Sc", "3a", 0, 0, 0], ["Sc", "6c", 0, 0, 0.145], ["Pd", "6c", 0, 0, 0.3351], ["Al", "3b", 0, 0, 0.5], ["Al", "18h", 0.1634, 0.8366, 0.2518]]}}, "notes_on_the_results": {"notes": ["The relaxed crystal is itself among the listed phases, one from Alexandria.", "No lower state came from starting with parallel or opposed spins."]}, "run_times": {"relaxation_and_ground_state": ["The learned potential PET-MAD, first guess at the structure, which DFT may not use (12 atoms): 15 s on 4 vCPUs (AMD EPYC).", "r²SCAN single point, 9 runs (12 atoms): from 8 s (196 k-points, light settings) to 24 s (196 k-points, spin-polarised, light settings) on 4 vCPUs (AMD EPYC), summing to 2.2 min.", "r²SCAN single point, 3 runs (24 atoms, spin-polarised, light settings): from 10 s (98 k-points) to 19 s (100 k-points) on 16 vCPUs (AMD EPYC), summing to 40 s.", "r²SCAN relaxation, 2 runs (12 atoms): 9 s (196 k-points, 5 steps) and 10 s (500 k-points, 4 steps) on 16 vCPUs (AMD EPYC).", "r²SCAN single point with band energies (12 atoms, 256 k-points, bands at 150 k-points): 9 s on 16 vCPUs (AMD EPYC).", "Together these used 28 vCPU-minutes."]}}